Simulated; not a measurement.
{"formula": "Nb2CS2", "space_group": "R-3m", "property": "electric field gradients and quadrupole couplings", "method": {"name": "r²SCAN+rVV10", "program": "dft", "known_error": "In our tests on 74 crystals, 83 quadrupole couplings of various elements lay typically 10% from the measured ones, and within 25% four times in five, though small ones can be far off."}, "notes": ["The gradients are for atoms at rest. Vzz is the tensor's principal value of largest size. A coupling is the size of eQVzz/h, for the isotope's tabulated quadrupole moment Q (Stone, IAEA, INDC(NDS)-0833, 2021)."], "caution": "Some of these results are doubtful; see the notes after them.", "values": {"sites": {"Nb": {"Vzz_1e21_V_per_m2": -2.93, "asymmetry": 0.0, "Vzz_axis": "along c", "isotope": "93Nb", "quadrupole_coupling_size_MHz": 22.7, "highest_NQR_line_MHz": 3.78}, "C": {"Vzz_1e21_V_per_m2": 0.19, "asymmetry": 0.01}, "S": {"Vzz_1e21_V_per_m2": -2.54, "asymmetry": 0.0, "isotope": "33S", "quadrupole_coupling_size_MHz": 4.26, "highest_NQR_line_MHz": 2.13}}}, "structure": {"cell": {"a": 3.282, "c": 25.773}, "sites": [["Nb", "6c", 0, 0, 0.3795], ["C", "3a", 0, 0, 0], ["S", "6c", 0, 0, 0.2244]], "relaxed_in": "r²SCAN+rVV10", "starting_structure": "a calculated one from the Alexandria database"}, "ground_state": {"method": "r²SCAN+rVV10", "program": "dft", "energy_above_hull_meV_per_atom": 37, "magnetic_order": "none"}, "notes_on_the_results": {"notes": ["By Löwdin's projections, Nb's d orbitals hold 3.97 electrons, and dxy + dx²−y² − (dxz + dyz)/2 − dz² is −0.03, with z along the axis of Vzz. These counts move charge from anions to cations, so they compare only between sites with like neighbours, and to about 0.03 electron. A positive imbalance makes Vzz more positive, but uneven p orbitals, which aren't counted, often outweigh it.", "At C and S, a coarser mesh of k-points may change the gradient by up to a quarter, or by 0.04 × 10²¹ V/m² where it is small.", "The remaining notes are on the crystal's structure and ground state.", "The crystal's relaxation moved far from the starting structure.", "The crystal's relaxation began in space group C2/m with 5 atoms in the primitive cell, and ended within 0.03 Å of the higher symmetry of space group R-3m."]}, "run_times": {"this_property": ["r²SCAN+rVV10 single point with electric field gradients, 2 runs (5 atoms): 10 s (2,400 k-points) and 21 s (5,000 k-points) on 16 vCPUs (Intel Xeon).", "r²SCAN+rVV10 single point (5 atoms, 1,125 k-points): 10 s on 16 vCPUs (Intel Xeon).", "Together these used 11 vCPU-minutes."]}}